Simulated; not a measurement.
{"formula": "BaMgAu4In2", "space_group": "R-3m", "property": "plasma frequency and Fermi velocity", "method": {"name": "r²SCAN", "program": "The DFT code and BoltzTraP2 26.3.1", "known_error": "In our tests on 28 metals, its plasma frequencies missed the measured ones by 13% in the median and were mostly too high, most of all in the magnets Fe and FeSn, at 1.7 and 2.6 times the measured."}, "notes": ["BoltzTraP2 interpolated the bands from 1008 irreducible k-points. The sums over the Fermi surface are at 300 K, without spin–orbit coupling. The plasma frequency is Drude's, unscreened. All electrons are taken to have one mean free path λ, which isn't calculated. Correlations that make electrons heavier are left out."], "values": {"plasma_frequency_eV": 5.43, "rms_fermi_velocity_1e5_m_per_s": 7.99, "resistivity_times_mean_free_path_1e-16_ohm_m2": 14.6, "lowest_plasma_frequency_eV": 2.7, "highest_plasma_frequency_eV": 6.37, "resistivity_times_mean_free_path_along_best_axis_1e-16_ohm_m2": 11.1, "resistivity_times_mean_free_path_along_worst_axis_1e-16_ohm_m2": 39.4}, "structure": {"cell": {"a": 4.687, "c": 29.342}, "sites": [["Ba", "3a", 0, 0, 0], ["Mg", "3b", 0, 0, 0.5], ["Au", "6c", 0, 0, 0.1407], ["Au", "6c", 0, 0, 0.4043], ["In", "6c", 0, 0, 0.2393]], "relaxed_in": "r²SCAN", "starting_structure": "a calculated one from the Alexandria database"}, "ground_state": {"method": "r²SCAN", "program": "dft", "energy_above_hull_meV_per_atom": 61, "magnetic_order": "none"}, "notes_on_the_results": {"notes": ["The plasma frequency is 6.37 eV in the ab plane and 2.70 along c, with a root mean square of 5.43. On their own k-mesh, these sums have 0.41 states per eV and atom at the Fermi level.", "The resistivity times λ is 11.1 × 10⁻¹⁶ Ω m² in the ab plane and 39.4 along c, with a harmonic mean of 14.6."]}, "run_times": {"this_property": ["r²SCAN single point with band energies (8 atoms, 338 k-points, bands at 50 k-points): 21 s on 4 vCPUs (AMD EPYC).", "r²SCAN single point with band energies, 6 runs (8 atoms, 338 k-points): from 11 s (bands at 144 k-points) to 28 s (bands at 1,008 k-points) on 16 vCPUs (AMD EPYC), summing to 1.9 min.", "BoltzTraP2, band interpolation and Boltzmann transport, 4 runs (8 atoms, 6 bands): from 10 s (50 irreducible k-points) to 19 s (1,008 irreducible k-points) on 4 vCPUs (AMD EPYC), summing to 53 s.", "Together these used 36 vCPU-minutes."]}}